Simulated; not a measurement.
{"formula": "YAu3", "space_group": "Pmmn", "property": "relaxed structure and ground state", "method": {"name": "LAK", "program": "VASP 6.6.1", "in_general": "The crystal is relaxed with density functional theory in VASP, a plane-wave PAW code, using LAK, a meta-GGA functional, with spin. DFT starts from a learned potential's guess (PET-MAD or PET-OMat) where that lies near the starting structure, and from the starting structure too where the guess goes far. A few collinear magnetic orders are tried wherever a moment survives, and the relaxation keeps the starting symmetry unless such an order lowers it. All this is at 0 K, for perfectly ordered crystals, without zero-point energy, spin–orbit coupling, a Hubbard U or long-range dispersion forces. VASP gives the energies, forces and stresses, and our own optimiser moves the atoms and the cell, with the stress corrected for the finite cutoff."}, "values": {"volume_Å3_per_atom": 21.62, "density_g_per_cm3": 13.05, "formation_energy_eV_per_atom": -0.714, "band_gap_eV": 0.0, "magnetic_order": "none"}, "structure": {"origin_choice": 2, "cell": {"a": 5.098, "b": 6.535, "c": 5.192}, "sites": [["Y", "2a", 0.25, 0.25, 0.1609], ["Au", "2b", 0.25, 0.75, 0.1654], ["Au", "4e", 0.25, 0.5072, 0.667]], "relaxed_in": "LAK", "starting_structure": "a calculated one from the Materials Project", "before_relaxation": {"space_group": "Pmmn", "origin_choice": 2, "cell": {"a": 5, "b": 6.228, "c": 5.103}, "sites": [["Y", "2a", 0.25, 0.25, 0.1555], ["Au", "2b", 0.25, 0.75, 0.1691], ["Au", "4e", 0.25, 0.5077, 0.6614]]}}, "notes_on_the_results": {"notes": ["Relaxed YAu₃: space group Pmmn, 8 atoms in the primitive cell, 21.62 Å³ per atom, 13.05 g/cm³", "Neighbours: Y has 12 Au at 3.06 to 3.27 Å [anticuboctahedron]. Au1 has 8 Au (2 at 3.03, 2 at 3.05 and 4 at 3.18 Å) and 4 Y (2 at 3.06 and 2 at 3.27 Å) [anticuboctahedron]. Au2 has 8 Au at 3.03 to 3.36 Å and 4 Y (1 at 3.07, 1 at 3.12 and 2 at 3.13 Å) [anticuboctahedron].", "Formation energy: −0.714 eV per atom, from hcp Y (space group P6_3/mmc, ferromagnetic in LAK, unlike the real metal) and fcc Au (space group Fm-3m).", "Magnetism: no moments. No lower state came from starting with parallel spins.", "Band gap (LAK): none, so it is a metal. The density of states at the Fermi level, averaged over about 0.1 eV, is 0.33 per eV per atom."]}, "run_times": {"this_calculation": ["VASP, LAK single point, 3 runs (8 atoms, light settings): from 3.6 min (36 k-points, spin-polarised) to 8.0 min (150 k-points, spin-polarised) on 4 vCPUs (AMD EPYC), summing to 15 min.", "VASP, LAK single point (8 atoms, 280 k-points): 2.4 min on 16 vCPUs (Intel Xeon).", "The learned potential PET-OMat, finite-difference Hessian to precondition DFT's relaxation, 2 runs (8 atoms): 9 s each on 4 vCPUs (AMD EPYC).", "VASP, LAK relaxation, 2 runs (8 atoms, 5 steps): 6.4 min (120 k-points) and 11 min (280 k-points) on 16 vCPUs (Intel Xeon).", "VASP, LAK single point with band energies (8 atoms, 240 k-points, bands at 140 k-points): 9.7 min on 16 vCPUs (AMD EPYC).", "Together these used 8.8 vCPU-hours."]}}